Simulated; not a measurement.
{"formula": "Cs2GaH3P4O14", "space_group": "P2_1/c", "property": "refractive index and optical absorption", "method": {"name": "r²SCAN by independent particles, moved to HSE06's gap, without excitons, local fields, phonons or spin–orbit coupling", "program": "dft", "known_error": "In our tests on 54 crystals with direct gaps over 1.2 eV, it missed the refractive index measured below the gap by 3% on average, while Abbe numbers were about a quarter too high, and absorption near the edge was often only half the measured."}, "notes": ["The onsets share the error of HSE06's gap. In our tests on 19 crystals other than halides to which it gave over 6 eV, HSE06 missed the measured gap, mostly an edge of absorption, by 0.65 eV on average, and was usually too narrow.", "The remaining notes are on the crystal's structure and ground state.", "The gap in r²SCAN is typically 20 to 30% too narrow, by our tests."], "values": {"refractive_index_at_long_wavelengths": 1.56, "electronic_permittivity": 2.43, "refractive_index_at_589_nm": 1.57, "refractive_index_at_589_nm_by_polarisation": {"at 39° from a": 1.56, "along b": 1.57, "at 49° from c": 1.58}, "birefringence_at_long_wavelengths": 0.02, "birefringence_at_589_nm": 0.02, "abbe_number": 81, "onset_of_direct_absorption_at_1_per_μm_eV": 7.83, "onset_above_band_gap_eV": 0.74, "onset_of_direct_absorption_at_10_per_μm_eV": 8.79, "direct_absorption_at_589_nm_per_μm": 0, "efficiency_of_an_ideal_solar_cell_0.5_μm_thick_by_direct_absorption_percent": 0.0}, "structure": {"cell": {"a": 5.089, "b": 7.976, "c": 17.003, "beta": 100.11}, "sites": [["Cs", "4e", 0.0214, 0.0936, 0.6356], ["Ga", "2a", 0, 0, 0], ["H", "2d", 0.5, 0, 0.5], ["H", "4e", 0.3443, 0.6869, 0.2321], ["P", "4e", 0.3364, 0.5671, 0.6746], ["P", "4e", 0.4683, 0.2241, 0.958], ["O", "4e", 0.1254, 0.0213, 0.1159], ["O", "4e", 0.2085, 0.7273, 0.7064], ["O", "4e", 0.2, 0.2055, 0.9841], ["O", "4e", 0.3032, 0.6409, 0.4864], ["O", "4e", 0.4382, 0.1395, 0.8714], ["O", "4e", 0.4726, 0.0374, 0.2424], ["O", "4e", 0.474, 0.5899, 0.0545]], "relaxed_in": "r²SCAN", "starting_structure": "a measured one from the Crystallography Open Database"}, "ground_state": {"method": "r²SCAN", "program": "dft", "energy_above_hull_meV_per_atom": 0, "magnetic_order": "none"}, "notes_on_the_results": {"notes": ["Every transition is moved up by 1.15 eV, which makes the least direct gap 7.09 eV, as in HSE06. That is also its band gap.", "The transition across r²SCAN's least direct gap, at Γ, is forbidden or nearly so: its Kane energy 2|p|²/m is under 0.01 eV. The first transition at that point whose mean Kane energy is 1 eV or more lies 1.37 eV higher.", "Direct absorption that is under 1 per μm, but can still matter in a thick piece, begins at the least direct gap of 7.09 eV.", "Some polarisation reaches 1 per μm at 7.65 eV, and at 7.99 eV all of them do, a spread of 0.34 eV. The first polarisation lies nearly perpendicular to the bc plane and the last at 17° from c, 81° apart.", "Up to 14 eV, the mean ε₂, smoothed by 0.1 eV, has a peak of 2.6 at 11.8 eV."]}, "run_times": {"this_property": ["HSE06 single point with band energies (48 atoms, 8 k-points, bands at 4 k-points): 41 s on 16 vCPUs (AMD EPYC).", "r²SCAN single point with independent-particle optics (48 atoms, 30 k-points, 292 bands, k·p interpolation between the k-points): 60 s on 16 vCPUs (AMD EPYC).", "r²SCAN single point with independent-particle optics (48 atoms, 30 k-points, 1 k-point for the optics, 99 empty bands): 37 s on 16 vCPUs (AMD EPYC).", "Together these used 37 vCPU-minutes."]}}